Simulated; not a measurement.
{"formula": "Sc2Pt2Sn", "space_group": "C2/c", "property": "optical response and colour of a metal", "method": {"name": "r²SCAN", "program": "dft", "known_error": "In our tests on 21 metals, its reflectance near 633 nm missed the measured one by 4 percentage points in the median, but by 19 to 28 in copper, TiN and AuAl₂, and in an earlier test by 38 in VN."}, "notes": ["The spectrum is that of independent particles, without local fields or spin–orbit coupling. The free electrons' damping isn't calculated, but taken as 0.1 eV. The transitions between bands are smeared by 0.1 eV, and their lifetimes, which would smooth peaks and dips, are left out.", "A reflectance is a flat surface's at normal incidence, and the colour is that of its mirror reflection in daylight. They and ε are means over polarisations. The film is free-standing and has that mean ε, and the sunlight is AM1.5G. The sphere is far smaller than the wavelength, and a value for a range is a mean over photon energy.", "The lowest plasmon is taken as the first energy at which ε₁ rises through zero with an ε₂ under 2, or under 5 if that zero is sharp. The strongest peak of energy loss can lie far higher. Over 8 eV ε₁ often grazes zero, so the plasmon can be many eV wide, and another zero could have counted. Its energy hasn't been tested against measurement."], "caution": "The crystal's structure or ground state is in some doubt; see the notes after the results.", "structure": {"cell": {"a": 9.777, "b": 5.254, "c": 7.858, "beta": 107.64}, "sites": [["Sc", "8f", 0.1584, 0.1632, 0.1526], ["Pt", "8f", 0.1316, 0.3663, 0.4957], ["Sn", "4e", 0, 0.7237, 0.25]], "relaxed_in": "r²SCAN", "starting_structure": "a calculated one from the Alexandria database"}, "values": {"unscreened_plasma_energy_of_free_electrons_eV": 2.8, "least_unscreened_plasma_energy_over_polarisations_eV": 1.94, "polarisation_of_plasmon_and_onset": "in the direction in which the crystal conducts best", "lowest_plasmon_eV": 12.56, "interband_onset_eV": null, "reflectance_percent": {"450 nm": 43, "550 nm": 48, "633 nm": 53, "650 nm": 53}, "permittivity_at_633_nm": {"ε1": 0.97, "ε2": 19}, "interband_ε2": {"0.5 eV": 54, "0.75 eV": 47, "1 eV": 39, "1.25 eV": 27, "1.5 eV": 20, "2 eV": 18, "3 eV": 14, "5 eV": 9.2}, "colour_CIELAB": {"L*": 75, "a*": 3, "b*": 5, "C*": 6}, "sunlight_absorbed_by_an_opaque_piece_percent": 45, "daylight_through_a_10_nm_film_percent": 28, "width_of_hyperbolic_range_eV": 0.0, "absorption_of_a_small_sphere_in_water_um2_per_um3": {"400 to 700 nm": 16, "700 to 1350 nm": 5.4}, "mean_interband_ε2_from_800_to_2500_nm": 37}, "ground_state": {"method": "r²SCAN", "program": "dft", "energy_above_hull_meV_per_atom": 113, "magnetic_order": "none"}, "notes_on_the_results": {"notes": ["The free electrons' plasma energy is 2.80 eV (3.3 nearly perpendicular to the ab plane, 2.9 along b and 1.9 at 6° from a). The plasmon is given for light polarised in the direction in which the crystal conducts best. That polarisation's ε₁ first rises through zero at 2.24 eV, but with an ε₂ of 9.6 that is too damped to count as a plasmon. The lowest zero that is sharp, or has little loss, is the plasmon at 12.56 eV.", "For light polarised in the direction in which the crystal conducts best, the ε₂ of the transitions between bands is already over 1 at 0.3 eV, the lowest energy that is looked at, so no onset is given. A clear window, in which it stays under 1 just above the plasmon, is looked for only where the plasmon lies under 5 eV.", "At 633 nm, by axis, ε is −4.0 + 13i at 7° from c, 0.55 + 18i along b and 6.3 + 26i nearly perpendicular to the bc plane. Depending on the polarisation, the reflectance runs from 51 to 55%, a contrast of 4 points.", "The absorption of a small sphere of it in water has no strong, clear peak between 0.5 and 5 eV, but rises to 58 μm² per μm³ by 5 eV. The sphere's plasmon needs ε₁ near −3.5 and a small ε₂.", "From 0.3 eV, the lowest energy that is looked at, to 2.37 eV, ε₁ is negative for one polarisation and positive for another, and that is the widest of several such stretches. But to count as hyperbolic it has to be larger in size than ε₂ in both, and no such range is 0.05 eV wide. Within that stretch it comes nearest at 1.44 eV, where ε is −12 + 23i perpendicular to the ab plane and 12 + 21i along a.", "The remaining notes are on the crystal's structure and ground state.", "Another structure of this formula, one built by analogy with a form of Sc₂Ni₂Sn, in space group P4/mbm, lies 79 meV per atom below the crystal."]}, "run_times": {"this_property": ["r²SCAN single point with independent-particle optics (10 atoms, 320 k-points, 160-point k-mesh for the optics, 170 bands, k·p interpolation between the k-points): 94 s on 16 vCPUs (Intel Xeon)."]}}